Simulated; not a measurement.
{"formula": "SrBi2Nb2O9", "space_group": "Cmc2_1", "property": "the optical frequencies, with the atoms that move in each", "method": {"name": "lattice dynamics at Γ, starting from the crystal as relaxed in rev-vdW-DF2", "program": "VASP 6.6.1", "run_in": "rev-vdW-DF2", "as_run": ["VASP calculated the vibrations at Γ from displacements in rev-vdW-DF2, for the relaxed crystal."], "in_general": "The harmonic frequencies at the zone centre of the primitive cell are calculated in the ground state's own method and magnetic order, for a metal or an insulator. They leave out the longitudinal shift, anharmonicity and the rest of the zone, so they can't show that a crystal is stable. Against 15 or more crystals' measurements, r²SCAN's and HSE06's highest frequency was typically 2 or 3% off, more if soft. Our DFT code gives the force constants, or VASP the forces on displaced atoms, from which our own scripts take them. The scripts impose the crystal's symmetry and the acoustic sum rule, and find the modes."}, "notes": ["VASP calculated the vibrations at Γ from displacements in rev-vdW-DF2, for the relaxed crystal."], "values": {"lowest_optical_vibration_at_Γ_in_cm⁻¹": 39, "highest_vibration_at_Γ_without_the_longitudinal_shift_in_cm⁻¹": 860}, "structure": {"cell": {"a": 24.94, "b": 5.571, "c": 5.577}, "sites": [["Sr", "4a", 0, 0.2486, 0], ["Bi", "8b", 0.1995, 0.2213, 0.0587], ["Nb", "8b", 0.084, 0.251, 0.4926], ["O", "4a", 0, 0.3, 0.4621], ["O", "8b", 0.0677, 0.0227, 0.7403], ["O", "8b", 0.086, 0.468, 0.19], ["O", "8b", 0.1576, 0.1817, 0.463], ["O", "8b", 0.2486, 0.4875, 0.2774]], "relaxed_in": "rev-vdW-DF2", "starting_structure": "a calculated one from the Materials Project"}, "notes_on_the_results": {"notes": ["Optical vibrations at Γ in cm⁻¹, each with the element that has the largest share of its kinetic energy: 39 (56% Bi), 46 (86% Bi), 46 (50% Bi), 48 (49% Bi), 71 (80% Bi), 75 (96% Bi), 78 (83% Bi), 80 (87% Bi), 99 (80% Bi), 99 (61% O), 100 (50% O), 104 (60% Nb), 122 (45% O), 124 (68% O), 125 (57% Bi), 134 (74% Sr), 136 (85% Sr), 143 (80% Bi), 144 (55% Nb), 146 (62% O), 150 (72% Sr), 151 (82% Bi), 161 (57% Sr), 163 (81% O), 168 (49% O), 176 (41% Nb), 179 (55% Sr), 186 (70% O), 197 (76% O), 199 (70% O), 215 (90% O), 216 (77% O), 216 (65% O), 224 (56% O), 228 (83% O), 240 (81% O), 241 (90% O), 251 (86% O), 251 (89% O), 259 (96% O), 263 (93% O), 266 (63% O), 276 (84% O), 298 (97% O), 303 (95% O), 305 (99% O), 306 (52% Nb), 319 (69% O), 321 (96% O), 322 (54% O), 325 (71% Nb), 337 (72% O), 352 (56% Nb), 353 (98% O), 354 (99% O), 378 (98% O), 409 (100% O), 411 (93% O), 413 (89% O), 420 (92% O), 428 (98% O), 432 (96% O), 433 (95% O), 436 (92% O), 438 (90% O), 468 (99% O), 495 (96% O), 517 (97% O), 545 (98% O), 556 (98% O), 560 (99% O), 573 (98% O), 589 (93% O), 615 (87% O), 620 (89% O), 622 (87% O), 625 (87% O), 718 (97% O), 765 (87% O), 860 (99% O), 860 (99% O). In a polar crystal these are the transverse frequencies.", "Each element's frequency in cm⁻¹, if one of its atoms moved in every primitive cell, all in step, with the other atoms held, as a root mean square over sites and directions: Sr 154, Bi 114, Nb 282 and O 420. The root mean square of all the frequencies at Γ, with the three acoustic ones as zero, is 358 cm⁻¹."]}, "run_times": {"this_calculation": ["VASP, rev-vdW-DF2 forces in one displaced cell for Γ phonons, 44 runs (28 atoms, 48 k-points): 12 to 23 min each on 16 vCPUs, summing to 13 h."]}}